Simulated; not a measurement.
{"formula": "Rb3Ac3HfO8", "space_group": "R-3m", "property": "effective masses", "method": {"name": "r²SCAN without spin–orbit coupling or phonons, as the bare bands' conductivity masses, averaged over each edge's carriers at 300 K", "program": "The DFT code and BoltzTraP2 26.3.1", "known_error": "In our tests against HSE06 with spin–orbit coupling, r²SCAN's mean masses were 8% off for the electrons of 12 semiconductors and 13% off for the holes of nine, which were mostly too light."}, "notes": ["A carrier's mass is the harmonic mean over directions.", "The distance to the next band is the least at one k-point, among the states within 0.1 eV of the edge.", "Spin–orbit coupling on its heavy atoms can change the masses markedly.", "The remaining notes are on the crystal's structure and ground state.", "The gap in r²SCAN is typically 20 to 30% too narrow, by our tests.", "With spin–orbit coupling a gap in r²SCAN is usually too narrow, so it needn't be nearer the real one than the gap without."], "structure": {"cell": {"a": 7.421, "c": 19.809}, "sites": [["Rb", "9d", 0.5, 0, 0.5], ["Ac", "9e", 0.5, 0, 0], ["Hf", "3a", 0, 0, 0], ["O", "6c", 0, 0, 0.2707], ["O", "18h", 0.1433, 0.8567, 0.0557]], "relaxed_in": "r²SCAN", "starting_structure": "a calculated one from the Alexandria database"}, "values": {"electron_mass_mₑ": 0.54, "electron_masses_by_direction_mₑ": {"in the ab plane": 0.52, "along c": 0.6}, "electron_density_of_states_mass_mₑ": 0.53, "effective_density_of_conduction_states_at_300_K_per_cm3": 9.7e+18, "conduction_bottom_at": "Γ", "distance_to_the_next_conduction_band_eV": 0.93, "hole_mass_mₑ": 1.3, "hole_masses_by_direction_mₑ": {"in the ab plane": 0.97, "along c": 4.5}, "hole_density_of_states_mass_mₑ": 2.4, "effective_density_of_valence_states_at_300_K_per_cm3": 9.6e+19, "valence_top_at": "Γ", "distance_to_the_next_valence_band_eV": 0.0}, "ground_state": {"method": "r²SCAN", "program": "dft", "energy_above_hull_meV_per_atom": 69, "magnetic_order": "none"}, "notes_on_the_results": {"notes": ["Two bands meet at the valence top, to within 5 meV."]}, "run_times": {"this_property": ["r²SCAN single point with band energies (15 atoms, 3×3×3 k-mesh, bands at 32 k-points): 41 s on 4 vCPUs (Intel Xeon).", "r²SCAN single point with band energies, 4 runs (15 atoms, 3×3×3 k-mesh): from 19 s (bands at 141 k-points) to 60 s (bands at 197 k-points) on 16 vCPUs (Intel Xeon), summing to 3.0 min.", "BoltzTraP2, band interpolation and Boltzmann transport (15 atoms, 7 bands, 346 irreducible k-points): 6 s on 4 vCPUs (AMD EPYC).", "Together these used 51 vCPU-minutes."]}}